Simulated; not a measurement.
{"formula": "Fe2Ir9Cu", "space_group": "P4/mmm", "property": "relaxed structure and formation energy", "method": {"name": "r²SCAN", "program": "dft", "known_error": "On magnetic metals in our tests, it missed measured formation enthalpies by 0.08 eV per atom and volumes by 2% on average. Its competing phases and elements may have used any of our builds. Put on one zero, their energies agreed within 0.13 meV per atom in nine of ten, but about one magnetic run in fifty ended in another state."}, "notes": ["A learned potential took the relaxation's first steps, and DFT finished it. No distortion of lower symmetry was looked for, except any that an order of spins or orbitals brings, so the crystal may be unstable against one.", "The values with spin–orbit coupling rest on a further run, with no atom moved and the spins started along c. All the others leave it out.", "The hull is built from a list of measured and predicted phases of these elements, in the same method. Most of those were relaxed by a learned potential and then loosely by DFT, which in a few left the potential's cell as it was.", "In our tests the cohesive energies of 22 transition metals missed by 0.4 eV per atom on average, and a compound carries its elements' errors in proportion.", "The states at the Fermi level are averaged over about 0.1 eV.", "A label such as Ir1 counts that element's sites, in the structure's order.", "The formation energy is relative to ferromagnetic bcc Fe, fcc Ir and fcc Cu.", "Our list of phases has no other structure of this formula, so none was compared.", "r²SCAN puts the magnetic metals Cr, Fe and Co too low in energy beside many of their compounds, so one that has been made can seem unstable, most of all where that element is among its competing phases. In our tests, the formation energies of CoSb, Co₂P, Zr₂Co, HfCo₂, FeGe, FeSi and Cr₃Si lay about 0.1 to 0.2 eV per atom above measured ones, but those of Pt's alloys with Cr or Fe (CrPt₃, FePt, FePt₃ and Fe₃Pt) lay about as far below.", "r²SCAN can give a metal moments that are too large, or that the real one lacks, and can choose the wrong order."], "values": {"formation_energy_eV_per_atom": 0.005, "energy_above_hull_meV_per_atom": 88, "cohesive_energy_eV_per_atom": 6.44, "band_gap_eV": 0.0, "states_at_fermi_level_per_eV_per_atom": 1.01, "unenhanced_sommerfeld_coefficient_mJ_per_K2_per_mol_of_atoms": 2.37, "density_g_per_cm3": 19.16, "volume_Å3_per_atom": 13.76, "magnetic_order": "antiferromagnetic", "kind_of_order_is_decided_in_this_method": true, "net_moment_μB_per_formula_unit": 0.0, "formation_energy_with_spin_orbit_eV_per_atom": -0.004, "band_gap_with_spin_orbit_eV": 0.0, "states_at_fermi_level_with_spin_orbit_per_eV_per_atom": 1.02, "dimensions_of_bonding": 3, "is_polar": false, "nearest_neighbours_Å": {"Fe–Ir": 2.66, "Ir–Ir": 2.68, "Ir–Cu": 2.69}, "neighbours": {"Fe": "12 Ir (4 at 2.66, 4 at 2.69 and 4 at 2.71 Å) [cuboctahedron]", "Ir1": "4 Cu at 2.69 Å and 8 Ir at 2.70 Å [cuboctahedron]", "Ir2": "8 Ir (4 at 2.68 and 4 at 2.69 Å) and 4 Fe at 2.71 Å [cuboctahedron]", "Ir3": "8 Ir (4 at 2.68 and 4 at 2.69 Å) and 4 Fe at 2.69 Å [cuboctahedron]", "Ir4": "2 Fe at 2.66 Å, 8 Ir (6 at 2.69 and 2 at 2.70 Å) and 2 Cu at 2.70 Å [cuboctahedron]", "Cu": "12 Ir (4 at 2.69 and 8 at 2.70 Å) [cuboctahedron]"}, "shortest_distances_of_other_pairs_Å": {"Fe–Cu": 3.77, "Fe–Fe": 3.8, "Cu–Cu": 3.8}, "lowest_mixture_of_other_formulas": [{"formula": "FeIr7", "space_group": "Fm-3m", "share_of_atoms": 0.778, "formation_energy_eV_per_atom": -0.071, "structure_is_from": "Alexandria"}, {"formula": "FeIr", "space_group": "Pm-3m", "share_of_atoms": 0.139, "formation_energy_eV_per_atom": -0.2, "structure_is_by_analogy": true}, {"formula": "Cu", "share_of_atoms": 0.083}], "energy_above_that_mixture_meV_per_atom": 88}, "structure": {"cell": {"a": 3.803, "c": 11.416}, "sites": [["Fe", "2g", 0, 0, 0.3306], ["Ir", "1c", 0.5, 0.5, 0], ["Ir", "2e", 0, 0.5, 0.5], ["Ir", "2h", 0.5, 0.5, 0.3341], ["Ir", "4i", 0, 0.5, 0.1678], ["Cu", "1a", 0, 0, 0]], "relaxed_in": "r²SCAN", "before_relaxation": {"source": "a calculated one from the Alexandria database", "space_group": "P4/mmm", "cell": {"a": 3.827, "c": 11.488}, "sites": [["Fe", "2g", 0, 0, 0.3303], ["Ir", "1c", 0.5, 0.5, 0], ["Ir", "2e", 0, 0.5, 0.5], ["Ir", "2h", 0.5, 0.5, 0.3343], ["Ir", "4i", 0, 0.5, 0.1697], ["Cu", "1a", 0, 0, 0]]}}, "run_times": {"relaxation_and_ground_state": ["The learned potential PET-OMat, first guess at the structure, which DFT may not use (12 atoms): 8 s on 4 vCPUs (AMD EPYC).", "r²SCAN single point, 4 runs (12 atoms): from 16 s (256 k-points, light settings) to 53 s (256 k-points, spin-polarised, light settings) on 4 vCPUs (Intel Xeon), summing to 2.0 min.", "r²SCAN single point, 14 runs (spin-polarised): from 11 s (24 atoms, 128 k-points, light settings) to 93 s (24 atoms, 400 k-points) on 16 vCPUs, summing to 8.1 min.", "r²SCAN relaxation, 3 runs (spin-polarised): from 22 s (12 atoms, 256 k-points, 5 steps) to 89 s (24 atoms, 120 k-points, 4 steps) on 16 vCPUs (Intel Xeon), summing to 3.1 min.", "r²SCAN single point with band energies (24 atoms, 400 k-points, bands at 120 k-points, spin-polarised): 2.8 min on 16 vCPUs (Intel Xeon).", "r²SCAN single point with density of states (24 atoms, 72 k-points, 576-point k-mesh for the density of states, spin-polarised): 70 s on 16 vCPUs (Intel Xeon).", "r²SCAN+SOC single point with density of states (24 atoms, 72 k-points, 576-point k-mesh for the density of states): 3.6 min on 16 vCPUs (Intel Xeon).", "Together these used 5.2 vCPU-hours."]}}